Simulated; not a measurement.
{"formula": "BaSr2MnO5", "space_group": "I4/mcm", "property": "effective masses", "method": {"name": "r²SCAN+U without spin–orbit coupling or phonons, as the bare bands' conductivity masses, averaged over each edge's carriers at 300 K", "program": "The DFT code and BoltzTraP2 26.3.1"}, "notes": ["A carrier's mass is the harmonic mean over directions.", "The distance to the next band is the least at one k-point, among the states within 0.1 eV of the edge.", "The moments are held in their order, which a real crystal may have lost at 300 K. Another order, even of nearly the same energy, can halve or double a heavy mass.", "Values are capped at 50 mₑ. A heavier mass is only rough, and the interpolation's noise can make it far too light.", "These masses can depend strongly on the U, and with the same U two codes differed by a quarter in one of our tests. Real carriers in such a crystal may hop as small polarons, which are left out.", "Coordinates of k are in the reciprocal axes of the conventional cell.", "The remaining notes are on the crystal's structure and ground state.", "In our tests on oxides, the gap in r²SCAN with a U missed measured ones by 0.5 eV on average, and was about as often too wide as too narrow.", "r²SCAN+U can choose the wrong magnetic order, or give one to a crystal that really has none."], "caution": "Some of these results are doubtful; see the notes after them.", "structure": {"cell": {"a": 6.938, "c": 11.521}, "sites": [["Ba", "4a", 0, 0, 0.25], ["Sr", "8h", 0.178, 0.678, 0], ["Mn", "4b", 0, 0.5, 0.25], ["O", "4c", 0, 0, 0], ["O", "16l", 0.1324, 0.6324, 0.3544]], "relaxed_in": "r²SCAN+U (U = 1.7 eV on Mn)", "starting_structure": "a calculated one from the Alexandria database"}, "values": {"electron_mass_mₑ": 43, "electron_masses_by_direction_mₑ": {"in the ab plane": "over 50", "along c": 29}, "electron_density_of_states_mass_mₑ": 29, "effective_density_of_conduction_states_at_300_K_per_cm3": 3.9e+21, "conduction_bottom_at": "near k = (0.33, 0.33, 0)", "distance_to_the_next_conduction_band_of_its_spin_eV": 0.0, "hole_mass_mₑ": 1.7, "hole_masses_by_direction_mₑ": {"in the ab plane": 4.4, "along c": 0.79}, "hole_density_of_states_mass_mₑ": 2.4, "effective_density_of_valence_states_at_300_K_per_cm3": 9.1e+19, "valence_top_at": "Γ", "distance_to_the_next_valence_band_of_its_spin_eV": 0.15}, "ground_state": {"method": "r²SCAN+U", "program": "dft", "energy_above_hull_meV_per_atom": 75, "magnetic_order": "antiferromagnetic"}, "notes_on_the_results": {"notes": ["Electrons, whose edge lies at a point near k = (0.33, 0.33, 0): 57 mₑ in the ab plane and 29.4 along c, with a harmonic mean of 43.5. Their density-of-states mass, with all bands and valleys, is 28.9 mₑ. At the edge's own wavevector, the next band of its spin lies 0.07 eV higher. Among the states within 0.1 eV of the edge, that vertical distance falls to zero.", "The gap of these bands, 1.46 eV, is well under HSE06's, 2.71, but HSE06 can overstate the gaps of such compounds, so either may be the nearer."], "on_the_method": {"known_error": "We have no test on magnets or on bands as narrow as its electrons', whose masses depend strongly on the functional and the U, and whose real carriers often hop as small polarons."}}, "run_times": {"this_property": ["r²SCAN+U single point with band energies, 5 runs (18 atoms, 128 k-points, spin-polarised): from 20 s (bands at 27 k-points) to 1.9 min (bands at 320 k-points) on 16 vCPUs (AMD EPYC), summing to 5.3 min.", "r²SCAN+U single point with band energies (18 atoms, 128 k-points, bands at 1 k-point, spin-polarised): 32 s on 4 vCPUs (AMD EPYC).", "BoltzTraP2, band interpolation and Boltzmann transport (18 atoms, 12 bands, 225 irreducible k-points): 5 s on 4 vCPUs (AMD EPYC).", "Together these used 88 vCPU-minutes."]}}